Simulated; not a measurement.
{"formula": "Hg2Ge2AsP3", "space_group": "C2", "property": "spin–orbit splittings at the band edges", "method": {"name": "r²SCAN with spin–orbit coupling", "program": "dft", "known_error": "In our tests on 11 semiconductors with no atom heavier than tellurium, r²SCAN's split-off energies were typically 5% under the measured ones (in Carrier and Wei, arXiv:cond-mat/0403409), while its gaps are usually too narrow, and its spin splittings have had only one test against measurement (Sakano et al., arXiv:1205.3005)."}, "notes": ["The bands, and so the gap, were made self-consistent with spin–orbit coupling, with no atom moved.", "The remaining notes are on the crystal's structure and ground state.", "The ground state's two gaps alone don't show whether spin–orbit coupling has inverted the bands."], "caution": "Some of these results are doubtful; see the notes after them.", "structure": {"cell": {"a": 12.421, "b": 5.773, "c": 5.803, "beta": 117.37}, "sites": [["Hg", "4c", 0.1303, 0, 0.8684], ["Ge", "4c", 0.1263, 0.4854, 0.38], ["As", "2a", 0, 0.7164, 0], ["P", "2b", 0, 0.2701, 0.5], ["P", "4c", 0.2494, 0.2365, 0.282]], "relaxed_in": "r²SCAN", "starting_structure": "a calculated one from the Open Quantum Materials Database"}, "values": {"r²SCAN_gap_without_the_coupling_eV": 0.09, "r²SCAN_gap_with_the_coupling_eV": 0.08, "valence_top_at": "Γ", "conduction_bottom_at": "Γ", "valence_spin_splitting_meV": 10, "valence_spin_splitting_coefficient_α_eV_Å": 2.1, "conduction_spin_splitting_meV": 11, "conduction_spin_splitting_coefficient_α_eV_Å": 2.1}, "ground_state": {"method": "r²SCAN", "program": "dft", "energy_above_hull_meV_per_atom": 22, "magnetic_order": "none"}, "notes_on_the_results": {"notes": ["r²SCAN's gap with the coupling, 0.08 eV, is well under HSE06's with spin–orbit coupling, 0.47, which can make the spin splittings many times too large.", "Without the coupling, the valence edge at Γ has three levels within 285 meV. With it, the second pair of levels there lies 221 meV lower than the first, and the third 366 meV lower. The closest fit to one threefold level has a split-off energy of 178 meV. That doesn't count as a value, since the coupling may have carried them past the other edge.", "Without the coupling, the conduction edge isn't a threefold level that lies clear of the other bands, so it gets no split-off energy.", "Spins at the valence edge: the band's two branches lie 10 meV apart. The edge lies 0.003 Å⁻¹ from Γ, where time reversal makes them meet, and 2.7 meV higher than the band there. Near Γ they part by 2αk, with a linear coefficient α of 2.13 eV Å roughly along [1 0 1], 0.50 roughly along [0 0 1], and next to nothing at right angles to both. The spins keep mostly to one axis, roughly along [0 0 1]. Their component along it makes up 99% of their squared length, with each direction of k weighted by its splitting squared. By the same measure, Rashba's pattern makes up 60%. But the spin–orbit field that splits the branches keeps less to one axis than the spins do, since they follow it more fully along some axes than along others. The field's share, which is the largest α² over the sum of α² along α's three principal axes, is 95%, and counts as the overall share.", "Spins at the conduction edge: the band's two branches lie 11 meV apart. The edge lies 0.003 Å⁻¹ from Γ, where time reversal makes them meet, and 3.0 meV lower than the band there. Near Γ they part by 2αk, with a linear coefficient α of 2.06 eV Å roughly along [1 0 2], 0.62 along [0 1 0], and 0.49 at right angles to both. The spins keep mostly to one axis, roughly along [1 0 −3]. Their component along it makes up 93% of their squared length, with each direction of k weighted by its splitting squared. By the same measure, Rashba's pattern makes up 60%. But the spin–orbit field that splits the branches keeps less to one axis than the spins do, since they follow it more fully along some axes than along others. The field's share, which is the largest α² over the sum of α² along α's three principal axes, is 87%, and counts as the overall share.", "The remaining notes are on the crystal's structure and ground state.", "In r²SCAN, a gap as narrow as this crystal's is often half the real one, or less."]}, "run_times": {"this_property": ["r²SCAN+SOC single point with band energies (8 atoms, 147 k-points, with a search for the band edges over many further k-points): 52 s on 16 vCPUs (AMD EPYC)."]}}